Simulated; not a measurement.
{"formula": "Tl2Cu2SnS4", "space_group": "Ibam", "property": "relaxed structure and ground state", "method": {"name": "rVV10", "program": "VASP 6.6.1", "in_general": "The crystal is relaxed with density functional theory in VASP, a plane-wave PAW code, using rVV10, a nonlocal van der Waals functional, with spin. DFT starts from a learned potential's guess (PET-MAD or PET-OMat) where that lies near the starting structure, and from the starting structure too where the guess goes far. A few collinear magnetic orders are tried wherever a moment survives, and the relaxation keeps the starting symmetry unless such an order lowers it. All this is at 0 K, for perfectly ordered crystals, without zero-point energy, spin–orbit coupling or a Hubbard U. VASP gives the energies, forces and stresses, and our own optimiser moves the atoms and the cell, with the stress corrected for the finite cutoff.", "caveats": ["Spin–orbit coupling, which is left out, may narrow or close this gap. In our tests on 202 insulators with thallium, pooled over methods from PBE and r²SCAN to hybrids and G₀W₀, it took 0.15 eV off the gap in the median, and up to 1.0."]}, "structure": {"cell": {"a": 5.402, "b": 11.515, "c": 13.638}, "sites": [["Tl", "8j", 0.2301, 0.3796, 0], ["Cu", "8g", 0, 0.2852, 0.25], ["Sn", "4a", 0, 0, 0.25], ["S", "16k", 0.2326, 0.1308, 0.1414]], "relaxed_in": "rVV10", "starting_structure": "a measured one from the Crystallography Open Database", "before_relaxation": {"space_group": "Ibam", "cell": {"a": 5.379, "b": 11.268, "c": 13.413}, "sites": [["Tl", "8j", 0.2345, 0.3784, 0], ["Cu", "8g", 0, 0.2809, 0.25], ["Sn", "4a", 0, 0, 0.25], ["S", "16k", 0.2309, 0.1283, 0.1415]]}}, "values": {"volume_Å3_per_atom": 23.57, "density_g_per_cm3": 6.13, "formation_energy_eV_per_atom": -0.346, "band_gap_eV": 0.26, "least_direct_gap_eV": 0.56, "magnetic_order": "none"}, "measured": ["Measured at 175 K: a = 5.379 Å, b = 11.268 Å and c = 13.413 Å (McGuire et al., Chemistry of Materials, 2005; COD 4000522). The relaxed volume is 4.3% larger. In the measured cell, the relaxed fractional coordinates put every atom within 0.05 Å of its measured place."], "notes_on_the_results": {"notes": ["Relaxed Tl₂Cu₂SnS₄: space group Ibam, 18 atoms in the primitive cell, 23.57 Å³ per atom, 6.13 g/cm³", "Neighbours: Tl has 8 S at 3.31 to 3.48 Å and 1 Tl at 3.72 Å [TlS₈ cube]. Cu has 4 S (2 at 2.28 and 2 at 2.63 Å, the nearest two 130° apart) and 2 Cu at 2.82 Å [CuS₄ tetrahedron, uneven bonds, angles 95 to 130°]. Sn has 4 S at 2.46 Å [SnS₄ tetrahedron, angles 104 to 119°]. S has 2 Cu at 2.28 and 2.63 Å, 1 Sn at 2.46 Å and 4 Tl at 3.31 to 3.48 Å. The shortest Cu–Sn distance is 3.28 Å, Tl–Cu 3.79 Å and Tl–Sn 3.96 Å.", "Formation energy: −0.346 eV per atom, from hcp Tl (space group P6_3/mmc), fcc Cu (space group Fm-3m), grey Sn (space group Fd-3m) and orthorhombic S₈ (space group Fddd).", "Magnetism: no moments survive from a start with parallel spins.", "Band gap (rVV10): 0.26 eV, indirect, from a point near k = (0.37, 0, 0) to Γ. The least direct gap is 0.56 eV, at Γ. Spin–orbit coupling, which is left out, may narrow or close this gap. In our tests on 202 insulators with thallium, pooled over methods from PBE and r²SCAN to hybrids and G₀W₀, it took 0.15 eV off the gap in the median, and up to 1.0. Here k is in the reciprocal axes of the conventional cell."]}, "run_times": {"this_calculation": ["VASP, rVV10 single point, 2 runs (18 atoms): 89 s (12 k-points, spin-polarised, light settings) and 2.5 min (96 k-points) on 32 vCPUs (AMD EPYC).", "The learned potential PET-OMat, finite-difference Hessian to precondition DFT's relaxation, 2 runs (18 atoms): 10 to 17 s each on 4 vCPUs.", "VASP, rVV10 relaxation, 2 runs (18 atoms): 5.1 min (72 k-points, 3 steps) and 6.2 min (24 k-points, 6 steps) on 32 vCPUs (AMD EPYC).", "VASP, rVV10 single point with band energies (18 atoms, 72 k-points, bands at 83 k-points): 5.9 min on 32 vCPUs (AMD EPYC).", "Together these used 11 vCPU-hours."]}}